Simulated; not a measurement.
{"formula": "TiV2AuN", "space_group": "P4/mmm", "property": "magnetic ground state among collinear orders", "method": {"name": "r²SCAN", "program": "dft", "known_error": "On metals of V to Ni other than oxides and halides in our tests, it told rightly whether a magnet has a net moment or is an antiferromagnet in 82 of 96, made strong magnets' net moments 14% too large on average, and gave moments to 13 of 22 that have no magnetic order. Its competing phases and elements may have used any of our builds. Put on one zero, their energies agreed within 0.13 meV per atom in nine of ten, but about one magnetic run in fifty ended in another state."}, "notes": ["The moments are spins alone, and a site's is that within a sphere whose radius is about 0.4 of its atom's shortest bond.", "The values with spin–orbit coupling rest on a further run, with no atom moved and the spins started along c. All the others leave it out.", "Plain r²SCAN's moments in the antiferromagnetic metals that we tested were about right where the measured ones are large, but 1 to 2 μB too high where those are about 2 μB or less. Plain r²SCAN also gives moments, small or large, to many metals that have no magnetic order."], "caution": "Some of these results are doubtful; see the notes after them.", "structure": {"cell": {"a": 3.996, "c": 4.12}, "sites": [["Ti", "1a", 0, 0, 0], ["V", "2e", 0, 0.5, 0.5], ["Au", "1c", 0.5, 0.5, 0], ["N", "1b", 0, 0, 0.5]], "relaxed_in": "r²SCAN", "starting_structure": "a calculated one from the Alexandria database"}, "values": {"magnetic_order": "antiferromagnetic", "kind_of_order_is_decided_in_this_method": true, "net_moment_μB_per_formula_unit": 0.0, "site_moments_μB": {"V": [1.26, -1.26]}, "with_spin_orbit": {"sizes_of_spin_moments_μB": {"V": 1.26}}, "without_it_on_the_same_k_points": {"sizes_of_spin_moments_μB": {"V": 1.26}}, "list_of_orders": [{"order": "the ground state's order (spins opposed in half of the V–V pairs at 2.83 Å, all of the other V–V pairs at 4.00 Å, all of the bridged V–V pairs at 4.00 Å and none of the V–V pairs at 4.10 Å)", "energy_meV_per_magnetic_atom": -100}, {"order": "spins opposed in half of the V–V pairs at 2.83 Å, none of the other V–V pairs at 4.00 Å, all of the bridged V–V pairs at 4.00 Å and all of the V–V pairs at 4.10 Å", "energy_meV_per_magnetic_atom": -44}, {"order": "spins opposed in half of the V–V pairs at 2.83 Å, all of the other V–V pairs at 4.00 Å, all of the bridged V–V pairs at 4.00 Å and all of the V–V pairs at 4.10 Å", "energy_meV_per_magnetic_atom": -21}, {"order": "parallel spins", "energy_meV_per_magnetic_atom": 0}]}, "ground_state": {"method": "r²SCAN", "program": "dft", "energy_above_hull_meV_per_atom": 0}, "notes_on_the_results": {"notes": ["By their coarse meshes of k-points, the list's energies can be several meV off.", "Spins are opposed in half of the V–V pairs at 2.83 Å and in all at 4.00 Å. The spins form alternating (110) layers, 2.8 Å apart. The pairs that N bridges at over 140° are V–N–V at 4.00 Å (180°), all opposed.", "This is the lowest state found from nine collinear starts. The list's distances and energies, per V, are from rougher runs with fewer k-points, on the structure relaxed from parallel spins. With the two compared states relaxed and with the full k-points, this state lies 102 meV per V below parallel spins. The list leaves out further states, from −10.1 up.", "In its magnetic order, a distortion strains the crystal by up to 0.8%, which is averaged out in the structure that is given."]}}